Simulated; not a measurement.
{"step": "Al(CH3)2Cl* + CuI* → Al(CH3)2ClI* + Cu*", "face": "θ-CuAl₂(001)", "about": "Part of a network of reactions for the thermal atomic layer deposition of CuAl2 on itself. The slab was cut from the crystal at rev-vdW-DF2's lattice (a = 6.044, c = 4.870 Å), and is 7.1 Å thick, with its lowest 55% of atoms held and Al outermost. In rev-vdW-DF2 it had the lowest surface energy of 29 endings of 9 low-index faces that aren't polar, each in its smallest cell, at chemical potentials midway between those of the film's equilibria with its two neighbouring solids. In rev-vdW-DF2's tests of this slab with Cl, CO and an adatom, a finer k-mesh than the energies' moved an energy of adsorption by up to 0.07 eV (5.8%), a wider cell (where the site was the same) by 0.02 eV (1.8%), and more held layers by 0.10 eV (8.0%), where the percentages are of those energies' mean size. The film is taken to be this form of the crystal, though it may grow in another, or be amorphous.", "method": "Plane-wave PAW DFT in our DFT code. rev-vdW-DF2 made the structures and vibrations, from starts that learned potentials proposed, and r²SCAN+rVV10, optB88-vdW and RPBE are single points on those structures. optB88-vdW is close kin to rev-vdW-DF2, so their agreement shows little, and RPBE has no dispersion, so it binds large fragments too weakly. A star marks what is adsorbed. Each fragment is alone in its cell on a clean face, where a film that grows is crowded and rough. Energies are electronic, with no zero-point energy unless they say so. The slab is Al64Cu24, with its lowest 48 atoms held, in a cell of 1.46 nm² by 27.5 Å, with a dipole correction. Its k-mesh is 3×3 for structures and 3×3 for energies, which are extrapolated from a Gaussian smearing of 0.2 eV. Each energy had a search for lower electronic states. rev-vdW-DF2's also tested for a magnet, and the other methods have spin only where it found one. Wavenumbers are with the slab held still, so by the reduced mass the stretch of a bond to one of its atoms is too low, by up to about half where that atom is much the lighter. Reactants and products are each at their lowest found, and apart, from runs that aren't among those timed here. For a metal complex that any cycle doses, a whole silane, H2, O2, O3 and N2O, that is only among the forms in which it lands from the gas. Atoms count as bonded within 1.22 times the sum of their covalent radii plus 0.1 Å, and hollows of different stacking aren't told apart.", "search": "The learned potential PET-MAD began 36 scans and 80 guesses with the bonds half made, and refined the lowest, which it also tried at 24 other places. Another learned potential climbed from 32 copies of the lowest tops. DFT tried 1 of the lowest paths, and a lower one may exist. Moves between sites and conformers are taken to be faster than the step. One calculator jumped between all these structures, which is the likely cause of any warning on its trajectory's energy.", "known_errors": ["Against 15 barriers of small molecules on Ru, Rh, Ir and NiAl, derived from measurements (three are those of functionals that match molecular beams, one of them RPBE), the mean absolute error was 0.41 eV (46% of the mean size) in rev-vdW-DF2, 0.50 (55%) in r²SCAN+rVV10, 0.35 (39%) in optB88-vdW and 0.16 (18%) in RPBE. On average rev-vdW-DF2 put the 7 from the gas 0.56 eV (77%) too low, the 5 splittings on the surface 0.29 eV (31%) too low and the 3 recombinations 0.28 eV (22%) too high. In rev-vdW-DF2, 29 differences between them of over 0.2 eV (0.87 on average) were 58% off, and 86% had the right sign. So rev-vdW-DF2 missed our pass mark (0.2 eV and 25%, with differences under 50% off and 85% right in sign). RPBE met it. Trends between faces are barely tested. No measured case had a halogen, a precursor or a large ligand, or was on Mo or a silicide.", "In all 26 whole reactions that were checked against tabulated enthalpies (of metal halides, carbonyls and RuO₄), all four methods put the way from the gaseous precursor to the film too far uphill, by a mean 1.6 to 1.9 eV a molecule (47% to 57% of the mean size). Their spread doesn't show this error, and how it's shared among the steps is unknown.", "A random 162 steps were searched again on PET-MAD alone, about three times as hard and from another seed. In rev-vdW-DF2 its top was over 0.1 eV lower (about 14% of a typical barrier) in 24, and that much higher in 11. Only 10 of the lower ones were converged saddles that lead to the products, and those were at most 0.5 eV lower.", "As a test of the program alone, VASP made r²SCAN+rVV10 single points on the same structures for 1099 steps of smaller fragments without spin. Its barriers differed from our DFT code's by a mean 0.004 eV (0.6% of their mean size), and by at most 0.03."], "outcome": "On the lowest proposed path DFT couldn't converge this step's saddle, so the barrier is only an estimate, which may be too high or too low. The top is no stationary point: DFT relaxed it with its reacting coordinates held where PET-MAD's path was highest, and with springs on any other bond within the adsorbate that was about to part. Its distances from the slab were held too, as a first relaxation slid away from that point or was otherwise unsound. ", "reaction_energy_eV": {"rev-vdW-DF2": 0.35, "r²SCAN+rVV10": 0.3, "optB88-vdW": 0.26, "RPBE": 0.36, "range": "0.10 eV, 31% of their mean size (0.09 eV without RPBE)", "signs": "agree"}, "in_rev-vdW-DF2": {"apart": {"Al(CH3)2Cl*": "Al to 2 Al; Cl to 1 Al", "CuI*": "Cu to 4 Al and 1 Cu; I to 1 Al", "Al(CH3)2ClI*": "Cl to 1 Al; I to 1 Al", "Cu*": "Cu to 4 Al and 2 Cu"}, "at_the_top": {"bonds_to_the_slab_Å": {"Al1–Al(s)": [2.63, 2.76], "C6–Al(s)": [2.22], "Cl10–Al(s)": [2.34], "Cu11–Cu(s)": [2.37], "Cu11–Al(s)": [2.51, 2.52, 2.58, 2.58], "I12–Al(s)": [2.77, 3.22]}, "own_bonds_Å": {"Al1–C2": 1.96, "Al1–C6": 2.11, "Al1–Cl10": 2.34}, "bader_charge_e": "not given, as its basins were doubtful", "work_function_eV": {"clean": 4.06, "with_it": 4.22}, "d_band_centre_of_the_bonded_atoms_when_clean_eV": -3.8, "largest_move_of_a_slab_atom_Å": 0.38, "wavenumbers_cm-1": "30i 23 51 68 85 89 102 107 123 137 160 163 166 189 191 228 277 291 440 504 624 637 664 676 1178 1210 1362 1375 1394 1402 2834 2911 2934 2989 3011 3024"}}, "doubts": ["Some of these results are doubtful; see the notes after them."], "notes_on_the_results": {"doubts": ["Cu* moves distant atoms of the slab by up to 0.63 Å, so its energy may include a change of the face itself."]}, "run_times": ["a search for a fragment's poses with the learned potential PET-MAD (98 atoms): 1,244 s on 16 vCPUs (AMD EPYC).", "a search for a step's saddles with the learned potential PET-MAD (100 atoms): 5,433 s on 16 vCPUs (AMD EPYC).", "rev-vdW-DF2 search for a saddle and its ends in our DFT code, with the learned potential PET-MAD choosing the steps, 3 runs (100 atoms): 478 to 9,435 s each on 16 vCPUs (AMD EPYC).", "rev-vdW-DF2 relaxation of a slab in our DFT code (88 atoms): 45 s on 16 vCPUs (AMD EPYC).", "rev-vdW-DF2 single point on a slab in our DFT code, with a search for lower electronic states, 3 runs (88 to 100 atoms): 40 to 302 s each on 16 vCPUs (AMD EPYC).", "r²SCAN+rVV10 single point on a slab in our DFT code, with a search for lower electronic states, 2 runs (88 to 100 atoms): 124 to 189 s each on 16 vCPUs (AMD EPYC).", "optB88-vdW single point on a slab in our DFT code, with a search for lower electronic states, 2 runs (88 to 100 atoms): 56 to 90 s each on 16 vCPUs (AMD EPYC, Intel Xeon).", "RPBE single point on a slab in our DFT code, with a search for lower electronic states, 2 runs (88 to 100 atoms): 32 to 48 s each on 16 vCPUs (AMD EPYC).", "searches for saddles and their ends with a learned potential, and not DFT (100 atoms): 22 s on one shared H100.", "rev-vdW-DF2 relaxation of a held top in our DFT code, with the learned potential PET-MAD choosing the steps (100 atoms): 147 s on 16 vCPUs (AMD EPYC).", "rev-vdW-DF2 force constants of an adsorbate by finite differences in our DFT code, 2 runs (100 atoms): 949 to 1,097 s each on 16 vCPUs (AMD EPYC)."]}